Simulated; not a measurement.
{"formula": "Cu2ZnSnS4", "space_group": "I-4", "property": "relaxed structure and ground state", "method": {"name": "MS2", "program": "VASP 6.6.1", "in_general": "The crystal is relaxed with density functional theory in VASP, a plane-wave PAW code, using MS2, a meta-GGA functional, with spin. DFT starts from a learned potential's guess (PET-MAD or PET-OMat) where that lies near the starting structure, and from the starting structure too where the guess goes far. A few collinear magnetic orders are tried wherever a moment survives, and the relaxation keeps the starting symmetry unless such an order lowers it. All this is at 0 K, for perfectly ordered crystals, without zero-point energy, spin–orbit coupling, a Hubbard U or long-range dispersion forces. VASP gives the energies, forces and stresses, and our own optimiser moves the atoms and the cell, with the stress corrected for the finite cutoff. In our tests, runs on one structure settled in states up to 0.17 eV per atom apart, and volumes were up to 8% too small."}, "values": {"volume_Å3_per_atom": 19.82, "density_g_per_cm3": 4.6, "formation_energy_eV_per_atom": -0.421, "band_gap_eV": 0.35, "least_direct_gap_eV": 0.35, "magnetic_order": "none"}, "structure": {"cell": {"a": 5.412, "c": 10.825}, "sites": [["Cu", "2a", 0, 0, 0], ["Cu", "2c", 0, 0.5, 0.25], ["Zn", "2b", 0, 0, 0.5], ["Sn", "2d", 0, 0.5, 0.75], ["S", "8g", 0.2418, 0.2637, 0.3793]], "relaxed_in": "MS2", "starting_structure": "a measured one from the Crystallography Open Database", "before_relaxation": {"space_group": "I-4", "cell": {"a": 5.434, "c": 10.85}, "sites": [["Cu", "2a", 0, 0, 0], ["Cu", "2c", 0, 0.5, 0.25], ["Zn", "2b", 0, 0, 0.5], ["Sn", "2d", 0, 0.5, 0.75], ["S", "8g", 0.2434, 0.2562, 0.3782]]}}, "measured": ["Measured at 293 K: a = 5.434 Å and c = 10.850 Å (Choubrac et al., Inorganic Chemistry, 2012; COD 4328658). The relaxed volume is 1.0% smaller. In the measured cell, the relaxed fractional coordinates put every atom within 0.05 Å of its measured place."], "notes_on_the_results": {"notes": ["Relaxed Cu₂ZnSnS₄: space group I-4, 8 atoms in the primitive cell, 19.82 Å³ per atom, 4.60 g/cm³", "Neighbours: Cu1 has 4 S at 2.30 Å [CuS₄ tetrahedron]. Cu2 has 4 S at 2.30 Å [CuS₄ tetrahedron, angles 105 to 112°]. Zn has 4 S at 2.34 Å [ZnS₄ tetrahedron]. Sn has 4 S at 2.44 Å [SnS₄ tetrahedron]. S has 2 Cu at 2.30 Å, 1 Zn at 2.34 Å and 1 Sn at 2.44 Å. The shortest Cu–Cu distance is 3.83 Å, Cu–Zn 3.83 Å, Cu–Sn 3.83 Å and Zn–Sn 3.83 Å.", "Formation energy: −0.421 eV per atom, from fcc Cu (space group Fm-3m), hcp Zn (space group P6_3/mmc), white Sn (space group I4_1/amd; MS2 puts this form 43 meV per atom lower than grey Sn) and orthorhombic S₈ (space group Fddd).", "Magnetism: no moments survive from a start with parallel spins.", "Band gap (MS2): 0.35 eV, direct, at Γ."]}, "run_times": {"this_calculation": ["VASP, MS2 single point, 2 runs (8 atoms): 2.9 min (32 k-points, spin-polarised, light settings) and 5.2 min (128 k-points) on 4 vCPUs.", "The learned potential PET-OMat, finite-difference Hessian to precondition DFT's relaxation (8 atoms): 9 s on 4 vCPUs (Intel Xeon).", "VASP, MS2 relaxation (8 atoms, 75 k-points, 3 steps): 5.1 min on 16 vCPUs (Intel Xeon).", "VASP, MS2 single point with band energies (8 atoms, 128 k-points, bands at 132 k-points): 7.7 min on 16 vCPUs (AMD EPYC).", "Together these used 4.0 vCPU-hours."]}}